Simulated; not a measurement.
{"formula": "Ti4Zn5", "space_group": "I4/mmm", "property": "Bader charges", "method": {"name": "r²SCAN, with Bader's analysis of the density", "program": "our DFT code", "known_error": "In our tests on over 100 crystals, our DFT code's and VASP's mean charges of an element differed by 0.01 e in the median, and by about 0.3 e at most, in perchlorates, where our DFT code's match a calculation with all the electrons."}, "notes": ["Sites are numbered by element in the order of the structure's list, and are given only where an element's atoms differ by 0.05 e or more.", "A range is over the atoms of one site, which the magnetic order or its distortion makes unlike.", "A Bader charge is not an oxidation state: in a salt it's usually smaller, and in an alloy it also counts how the atoms share the space.", "Our own script averages the atoms' charges, and gives any maximum of the density on a bond between two like atoms of a non-metal or metalloid to those atoms.", "Electrons between the atoms, as in an electride, count as an atom's unless the density has a maximum there."], "caution": "The crystal's structure or ground state is in some doubt; see the notes after the results.", "values": {"mean_charges_e": {"Ti": 0.75, "Zn": -0.6}, "charges_of_unlike_sites_e": {"Ti": {"from": 0.67, "to": 0.84}}, "mean_basin_volumes_Å3": {"Ti": 13.3, "Zn": 17.0}}, "structure": {"cell": {"a": 8.422, "c": 3.897}, "sites": [["Ti", "8i", 0.3277, 0, 0], ["Zn", "2a", 0, 0, 0], ["Zn", "8h", 0.3351, 0.3351, 0]], "relaxed_in": "r²SCAN", "starting_structure": "a calculated one from the Alexandria database"}, "ground_state": {"method": "r²SCAN", "program": "our DFT code", "energy_above_hull_meV_per_atom": 86, "magnetic_order": "antiferromagnetic"}, "notes_on_the_results": {"notes": ["The remaining notes are on the crystal's structure and ground state.", "Only some starts reach its moments, and DFT often gives such a metal moments that the real one lacks, so this one's may not be real.", "In its magnetic order, a distortion strains the crystal by up to 0.4% and shifts atoms by up to 0.01 Å, which is averaged out in the structure that is given."]}, "run_times": {"this_property": ["Our DFT code, r²SCAN single point with Bader charges (18 atoms, 324 k-points, spin-polarised): 98 s on 16 vCPUs (AMD EPYC)."]}}